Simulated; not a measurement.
{"formula": "NaCuP2O7", "space_group": "Cc", "property": "band gap", "method": {"name": "HSE06, without phonons or spin–orbit coupling, but for the values that name the coupling", "program": "dft", "known_error": "In our one test on a compound with trivalent Cu, Ag or Au, the mixed-valent AgO, HSE06's gap was a few tenths of an eV narrower than the measured one, though it often overstates other metals' gaps between d levels."}, "notes": ["If this gap lies between the filled and the empty d levels of Cu, HSE06 may overstate it, since in pyrite it sets such levels over 1 eV farther apart than GW does (Zhang and Jiang, 2021, Front. Chem. 9, 747972).", "HSE06's band edges were sought on its k-mesh, at points where the ground state's bands lie at or near their edges, and where its own levels pointed to a narrower gap. So a place that symmetry doesn't fix is usually taken from those bands, and is only rough.", "Coordinates of k are in the reciprocal axes of the conventional cell."], "caution": "The crystal's structure or ground state is in some doubt; see the notes after the results.", "values": {"band_gap_eV": 2.19, "gap_type": "indirect", "valence_top_at": "Γ", "conduction_bottom_at": "near k = (1, 0.39, 0)", "least_direct_gap_eV": 2.27, "least_direct_gap_at": "Γ", "band_gap_with_spin_orbit_eV": 2.19}, "structure": {"cell": {"a": 15.682, "b": 5.156, "c": 8.123, "beta": 116.14}, "sites": [["Na", "4a", 0, 0.1427, 0], ["Cu", "4a", 0.2385, 0.0168, 0.2735], ["P", "4a", 0.1412, 0.3636, 0.4454], ["P", "4a", 0.3369, 0.3553, 0.6194], ["O", "4a", 0.059, 0.4616, 0.8847], ["O", "4a", 0.1433, 0.1634, 0.5897], ["O", "4a", 0.1448, 0.223, 0.2796], ["O", "4a", 0.24, 0.4748, 0.0408], ["O", "4a", 0.3327, 0.1843, 0.7709], ["O", "4a", 0.3334, 0.2011, 0.4534], ["O", "4a", 0.4229, 0.4798, 0.193]], "relaxed_in": "r²SCAN", "starting_structure": "a calculated one from the Materials Project"}, "ground_state": {"method": "r²SCAN", "program": "dft", "energy_above_hull_meV_per_atom": 55, "band_gap_eV": 1.06, "magnetic_order": "none"}, "notes_on_the_results": {"notes": ["Spin–orbit coupling doesn't change the gap in r²SCAN on this structure, and so is taken not to change HSE06's.", "In hindsight, the test on AgO probably shows no error of HSE06's.", "The remaining notes are on the crystal's structure and ground state.", "Learned potentials relaxed some other structures of this formula and put them higher, and DFT didn't calculate them, so one may still be lower."]}, "run_times": {"this_property": ["HSE06 single point with band energies (22 atoms, 72 k-points, bands at 5 k-points): 30 s on 16 vCPUs (AMD EPYC).", "r²SCAN+SOC single point with band energies (22 atoms, 36 k-points, with a search for the band edges over many further k-points): 98 s on 16 vCPUs (Intel Xeon).", "Together these used 34 vCPU-minutes.", "Of these, the runs added for a study of the band edges with spin–orbit coupling (methods run: r²SCAN+SOC) used 26 vCPU-minutes.", "A calculation may also rest on runs that weren't added for it."]}}